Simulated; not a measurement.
{"material": "amorphous Ta₀.₇Zr₀.₃O₂.₃₅ on Ge", "family": "amorphous insulators on silicon, germanium and other cubic channels", "design": {"channel": "Ge", "host": "Ta", "guest": "Zr", "share": 0.3, "nitrogen": 0}, "what": "one periodic stack of amorphous Ta₀.₇Zr₀.₃O₂.₃₅ and Ge(001), with two interfaces", "formula": "Ta26Zr11Ge88O103", "method": "A stack is periodic, with two abrupt interfaces on Ge(001), and has no native oxide, interlayer, hydrogen or fixed charge. The insulator has just enough extra anions to take the electrons of the faces' cut bonds. The insulator was melted and quenched between the faces by the learned potential PET-MAD, with every mass set to 25 u, under restraints that keep the channel whole, its back bonds free of anions, the anions apart and the film unpolarised. Then r²SCAN relaxed it for up to about eight steps at one k-point, with the channel's inner planes held, and lined up the two sides by the potentials at their atoms. The insulator's edges are medians over 6 cells of the glass alone, which PET-MAD quenched and r²SCAN relaxed. They are from PBE0 with 1/ε∞ of exact exchange, in one snapshot of PET-MAD's zero-point and 300 K vibrations. The channel's edges are HSE06's at r²SCAN's lattice, with the valence edge raised as spin–orbit coupling raises r²SCAN's. The code is our DFT code, but for the channel's lattice and spin–orbit shift and the glass's ε∞, which are VASP's.", "check_against_measurements": {"summary": "This method failed its check, against internal photoemission from one group on 12 channels and photoemission from seven groups on silicon. Between channels, a change in the insulator's conduction edge over the channel's valence edge was 0.68 eV off (root mean square), where 0.5 was allowed and predicting no change gives 0.70. A change of insulator was 0.69 eV off for electrons, against 0.64, and 0.87 for holes, against 0.92. Without silica, both were about twice as far off as predicting no change. Against internal photoemission, the conduction edges of insulators other than silica lay 0.5 eV too low on silicon, on average, and 0.5 eV too high on germanium. Barriers for holes were 0.7 eV too high on average, and Al₂O₃'s and HfO₂'s on silicon 0.9 to 2.3 eV too high. Nine of the alloy channels weren't compared, SiGe among them. The channel's gap, which the barrier for electrons subtracts, is unchecked, as are the density, the permittivity and the bonds.", "properties": {}}, "caveats": ["The potential feels no long-range field, and it sets where the ions near the interface end up, and so the interface's dipole. Melting eight pairs again in r²SCAN moved their mean barriers by up to 0.7 eV, and the standard errors leave that out.", "A stack has a gap if r²SCAN gives it over 0.3 eV at its one k-point. The others are averaged in, and the mean is unsound if they are the majority.", "By our own rule, a cell is partly crystallised if its cations' strongest Bragg peak is over half a perfect crystal's. Glassy ones have 0.15 to 0.4 of it, and some lie between.", "The hybrid's gaps of these glasses can miss those of real films by about 2 eV either way. Silica's is 9.9 eV against a measured 8.9 (Afanas'ev and Stesmans, 2000)."], "this_stack": {"electron_barrier_ev": 1.918, "hole_barrier_ev": 3.007, "r2scan_gap_at_one_k_point_ev": 0.756}, "mean_of_all_stacks": {"electron_barrier_ev": 1.791, "hole_barrier_ev": 3.133, "percent_with_a_gap": 90.0}, "partly_crystallised": false, "strongest_bragg_peak_of_the_cations": 0.197, "mean_atom_of_the_channel_faces": {"bonds_to_insulator_anions": 2.062, "bonds_to_insulator_cations": 0.0, "bonds_along_the_face": 0.0, "share_with_under_four_bonds": 0.0}, "largest_force_left_ev_angstrom": 0.078, "quench_ps": 13.8, "structure_from_learned_potential": {"lattice_angstrom": [[11.361, 0.0, 0.0], [0.0, 11.361, 0.0], [0.0, 0.0, 32.995]], "sites_fractional": [["Ge", 0.9603, 0.9472, 0.4397], ["Ge", 0.2469, 0.2422, 0.4307], ["Ge", 0.0189, 0.5236, 0.4259], ["Ge", 0.2331, 0.7175, 0.4318], ["Ge", 0.5146, 0.0187, 0.4354], ["Ge", 0.7235, 0.2241, 0.4354], ["Ge", 0.5452, 0.5326, 0.4304], ["Ge", 0.7325, 0.756, 0.4334], ["Ge", 0.1258, 0.3731, 0.3874], ["Ge", 0.3803, 0.1241, 0.389], ["Ge", 0.1212, 0.8705, 0.3927], ["Ge", 0.3829, 0.6233, 0.3886], ["Ge", 0.6287, 0.3705, 0.3893], ["Ge", 0.8733, 0.1109, 0.3944], ["Ge", 0.6181, 0.8805, 0.388], ["Ge", 0.8675, 0.6352, 0.3872], ["Ge", 0.9956, 0.2437, 0.3476], ["Ge", 0.2483, 0.998, 0.3479], ["Ge", 0.0017, 0.7511, 0.3451], ["Ge", 0.2541, 0.4981, 0.3452], ["Ge", 0.4998, 0.2509, 0.3454], ["Ge", 0.7494, 0.0002, 0.3458], ["Ge", 0.4986, 0.7525, 0.3448], ["Ge", 0.7527, 0.4978, 0.3455], ["Ge", 0.125, 0.125, 0.3013], ["Ge", 0.375, 0.375, 0.3013], ["Ge", 0.125, 0.625, 0.3013], ["Ge", 0.375, 0.875, 0.3013], ["Ge", 0.625, 0.125, 0.3013], ["Ge", 0.875, 0.375, 0.3013], ["Ge", 0.625, 0.625, 0.3013], ["Ge", 0.875, 0.875, 0.3013], ["Ge", 0.0, 0.0, 0.2582], ["Ge", 0.25, 0.25, 0.2582], ["Ge", 0.0, 0.5, 0.2582], ["Ge", 0.25, 0.75, 0.2582], ["Ge", 0.5, 0.0, 0.2582], ["Ge", 0.75, 0.25, 0.2582], ["Ge", 0.5, 0.5, 0.2582], ["Ge", 0.75, 0.75, 0.2582], ["Ge", 0.125, 0.375, 0.2152], ["Ge", 0.375, 0.125, 0.2152], ["Ge", 0.125, 0.875, 0.2152], ["Ge", 0.375, 0.625, 0.2152], ["Ge", 0.625, 0.375, 0.2152], ["Ge", 0.875, 0.125, 0.2152], ["Ge", 0.625, 0.875, 0.2152], ["Ge", 0.875, 0.625, 0.2152], ["Ge", 0.0, 0.25, 0.1722], ["Ge", 0.25, 0.0, 0.1722], ["Ge", 0.0, 0.75, 0.1722], ["Ge", 0.25, 0.5, 0.1722], ["Ge", 0.5, 0.25, 0.1722], ["Ge", 0.75, 0.0, 0.1722], ["Ge", 0.5, 0.75, 0.1722], ["Ge", 0.75, 0.5, 0.1722], ["Ge", 0.125, 0.125, 0.1291], ["Ge", 0.375, 0.375, 0.1291], ["Ge", 0.125, 0.625, 0.1291], ["Ge", 0.375, 0.875, 0.1291], ["Ge", 0.625, 0.125, 0.1291], ["Ge", 0.875, 0.375, 0.1291], ["Ge", 0.625, 0.625, 0.1291], ["Ge", 0.875, 0.875, 0.1291], ["Ge", 0.9924, 0.0098, 0.0866], ["Ge", 0.2394, 0.2605, 0.0871], ["Ge", 0.9984, 0.5002, 0.0834], ["Ge", 0.2483, 0.755, 0.0854], ["Ge", 0.4977, 0.001, 0.0876], ["Ge", 0.7496, 0.2533, 0.0837], ["Ge", 0.5, 0.5011, 0.0858], ["Ge", 0.7522, 0.7479, 0.0894], ["Ge", 0.122, 0.3788, 0.0374], ["Ge", 0.3702, 0.1345, 0.0506], ["Ge", 0.123, 0.891, 0.0467], ["Ge", 0.3792, 0.6328, 0.0438], ["Ge", 0.6206, 0.3753, 0.0411], ["Ge", 0.8745, 0.1314, 0.0392], ["Ge", 0.6285, 0.8716, 0.05], ["Ge", 0.8703, 0.632, 0.044], ["Ge", 0.0206, 0.227, 0.9916], ["Ge", 0.2365, 0.0302, 0.0069], ["Ge", 0.0055, 0.7613, 0.0063], ["Ge", 0.2831, 0.4874, 0.0022], ["Ge", 0.4737, 0.2564, 0.0024], ["Ge", 0.7506, 0.9838, 0.0052], ["Ge", 0.5237, 0.746, 0.0022], ["Ge", 0.7229, 0.5298, 0.0029], ["Zr", 0.6229, 0.7062, 0.9093], ["O", 0.5994, 0.7814, 0.6288], ["O", 0.0006, 0.3487, 0.8708], ["O", 0.0607, 0.3087, 0.6311], ["O", 0.2746, 0.5498, 0.9529], ["Zr", 0.1178, 0.0846, 0.5122], ["O", 0.1818, 0.696, 0.8092], ["O", 0.5471, 0.5968, 0.7847], ["Ta", 0.3347, 0.7948, 0.6917], ["O", 0.9678, 0.2569, 0.9415], ["Ta", 0.9508, 0.0161, 0.6699], ["O", 0.8981, 0.5453, 0.8625], ["Ta", 0.5394, 0.5291, 0.8412], ["O", 0.9903, 0.6682, 0.7086], ["O", 0.727, 0.9038, 0.5659], ["O", 0.5129, 0.8224, 0.9547], ["O", 0.9454, 0.014, 0.9104], ["O", 0.4139, 0.2219, 0.7107], ["O", 0.3853, 0.4604, 0.7436], ["O", 0.6982, 0.6396, 0.698], ["Ta", 0.6881, 0.7708, 0.5338], ["O", 0.7665, 0.2933, 0.483], ["Ta", 0.2134, 0.6889, 0.6149], ["Ta", 0.6197, 0.6976, 0.7444], ["O", 0.586, 0.3709, 0.8379], ["O", 0.9729, 0.4471, 0.4712], ["O", 0.6279, 0.0344, 0.977], ["O", 0.6147, 0.1269, 0.4554], ["O", 0.9708, 0.8002, 0.8709], ["O", 0.8007, 0.704, 0.9175], ["O", 0.7903, 0.4633, 0.9626], ["O", 0.8149, 0.9749, 0.7622], ["O", 0.7782, 0.8754, 0.8386], ["O", 0.0624, 0.3361, 0.7876], ["O", 0.3321, 0.0323, 0.8086], ["Zr", 0.363, 0.858, 0.517], ["O", 0.2661, 0.8763, 0.8667], ["O", 0.3825, 0.7012, 0.6458], ["Ta", 0.081, 0.6667, 0.756], ["O", 0.5132, 0.8158, 0.5516], ["O", 0.4741, 0.0044, 0.8917], ["O", 0.191, 0.8073, 0.6526], ["O", 0.3794, 0.5413, 0.8298], ["O", 0.4001, 0.9397, 0.6908], ["O", 0.7645, 0.3292, 0.8902], ["O", 0.6265, 0.6342, 0.562], ["Ta", 0.1277, 0.8075, 0.8451], ["O", 0.6812, 0.6339, 0.8512], ["O", 0.6129, 0.0147, 0.6376], ["O", 0.4438, 0.7012, 0.7248], ["O", 0.2297, 0.9574, 0.5299], ["Zr", 0.4798, 0.1071, 0.6682], ["O", 0.1729, 0.3564, 0.7018], ["O", 0.8261, 0.7326, 0.6136], ["O", 0.7127, 0.9054, 0.9155], ["O", 0.1773, 0.5392, 0.756], ["O", 0.1274, 0.1484, 0.8624], ["Zr", 0.3455, 0.6129, 0.7741], ["O", 0.8862, 0.45, 0.5549], ["O", 0.1293, 0.6111, 0.4491], ["O", 0.866, 0.8276, 0.4505], ["O", 0.6845, 0.1632, 0.7919], ["Ta", 0.6549, 0.9547, 0.8627], ["O", 0.8158, 0.3628, 0.8068], ["O", 0.3943, 0.7842, 0.8003], ["O", 0.9669, 0.5749, 0.7922], ["O", 0.5189, 0.2662, 0.6353], ["O", 0.5441, 0.8174, 0.8678], ["Zr", 0.0309, 0.2546, 0.7329], ["Ta", 0.9009, 0.3542, 0.5093], ["Ta", 0.4829, 0.0074, 0.947], ["O", 0.1684, 0.1374, 0.4586], ["Ta", 0.1331, 0.6296, 0.9411], ["O", 0.56, 0.9775, 0.8121], ["O", 0.6754, 0.6074, 0.4441], ["O", 0.3124, 0.3182, 0.4734], ["Ta", 0.7273, 0.9092, 0.6234], ["O", 0.0137, 0.7735, 0.951], ["O", 0.3236, 0.4701, 0.55], ["Zr", 0.1938, 0.1387, 0.8026], ["O", 0.936, 0.5445, 0.6388], ["O", 0.3062, 0.2746, 0.7933], ["O", 0.5231, 0.567, 0.8976], ["O", 0.335, 0.9673, 0.971], ["O", 0.8375, 0.6993, 0.5307], ["O", 0.3302, 0.7211, 0.5736], ["O", 0.6626, 0.1192, 0.8714], ["O", 0.1816, 0.5532, 0.6461], ["O", 0.3255, 0.1073, 0.6364], ["Ta", 0.8818, 0.8551, 0.9199], ["Ta", 0.6541, 0.022, 0.7621], ["O", 0.1347, 0.1225, 0.9808], ["O", 0.9904, 0.9865, 0.4901], ["Zr", 0.8416, 0.6959, 0.8286], ["Ta", 0.4988, 0.6941, 0.5961], ["Ta", 0.9772, 0.9581, 0.7703], ["O", 0.9145, 0.1442, 0.7005], ["O", 0.6546, 0.8047, 0.4806], ["Ta", 0.4045, 0.906, 0.8345], ["O", 0.2208, 0.7566, 0.7342], ["O", 0.9953, 0.2309, 0.5206], ["Ta", 0.3102, 0.3155, 0.7379], ["Ta", 0.4411, 0.3687, 0.6021], ["O", 0.2897, 0.3329, 0.6192], ["O", 0.4913, 0.3096, 0.549], ["O", 0.0072, 0.1194, 0.7789], ["O", 0.9569, 0.401, 0.7058], ["O", 0.0275, 0.9334, 0.718], ["O", 0.8538, 0.8907, 0.9799], ["O", 0.8737, 0.1629, 0.8476], ["Ta", 0.4043, 0.3988, 0.511], ["O", 0.6256, 0.6396, 0.9795], ["O", 0.0889, 0.0714, 0.6466], ["O", 0.4446, 0.9651, 0.4787], ["O", 0.6112, 0.8595, 0.7459], ["O", 0.8318, 0.8683, 0.6749], ["Zr", 0.8493, 0.6835, 0.6721], ["Ta", 0.9847, 0.1676, 0.8869], ["O", 0.159, 0.6921, 0.8905], ["O", 0.3828, 0.3749, 0.9898], ["O", 0.9821, 0.7918, 0.7907], ["Ta", 0.9585, 0.4243, 0.8196], ["Zr", 0.9144, 0.6182, 0.5774], ["O", 0.1761, 0.1616, 0.5665], ["Ta", 0.7132, 0.2541, 0.841], ["O", 0.0782, 0.679, 0.5819], ["O", 0.3034, 0.7451, 0.478], ["O", 0.1086, 0.9541, 0.813], ["O", 0.8551, 0.0251, 0.6231], ["Zr", 0.8832, 0.4385, 0.9122], ["O", 0.1318, 0.663, 0.0005], ["Ta", 0.192, 0.1886, 0.6196], ["O", 0.4611, 0.1719, 0.9572], ["O", 0.4877, 0.5237, 0.6116], ["O", 0.4934, 0.5059, 0.4816], ["O", 0.0311, 0.508, 0.9403], ["O", 0.7573, 0.6925, 0.7761], ["Ta", 0.0584, 0.4403, 0.6631], ["O", 0.6027, 0.0866, 0.7158], ["O", 0.1861, 0.1706, 0.7401]]}, "structure_after_r2scan": {"lattice_angstrom": [[11.361, 0.0, 0.0], [0.0, 11.361, 0.0], [0.0, 0.0, 32.995]], "sites_fractional": [["Ge", 0.9627, 0.9554, 0.4347], ["Ge", 0.2412, 0.2372, 0.4275], ["Ge", 0.0198, 0.5261, 0.422], ["Ge", 0.2344, 0.7209, 0.4279], ["Ge", 0.5156, 0.0187, 0.431], ["Ge", 0.7228, 0.2264, 0.4316], ["Ge", 0.5334, 0.5285, 0.4253], ["Ge", 0.7347, 0.7533, 0.4288], ["Ge", 0.124, 0.3721, 0.386], ["Ge", 0.3794, 0.126, 0.3871], ["Ge", 0.1227, 0.8749, 0.3913], ["Ge", 0.3783, 0.6242, 0.3853], ["Ge", 0.6264, 0.371, 0.387], ["Ge", 0.8724, 0.1154, 0.3925], ["Ge", 0.6189, 0.8796, 0.3864], ["Ge", 0.8684, 0.6336, 0.3856], ["Ge", 0.9949, 0.2438, 0.3458], ["Ge", 0.2487, 0.9986, 0.3461], ["Ge", 0.0026, 0.7521, 0.3443], ["Ge", 0.2519, 0.4966, 0.3436], ["Ge", 0.5001, 0.2504, 0.3435], ["Ge", 0.7492, 0.0004, 0.3446], ["Ge", 0.4991, 0.7528, 0.3432], ["Ge", 0.7526, 0.4977, 0.3441], ["Ge", 0.125, 0.125, 0.3013], ["Ge", 0.375, 0.375, 0.3013], ["Ge", 0.125, 0.625, 0.3013], ["Ge", 0.375, 0.875, 0.3013], ["Ge", 0.625, 0.125, 0.3013], ["Ge", 0.875, 0.375, 0.3013], ["Ge", 0.625, 0.625, 0.3013], ["Ge", 0.875, 0.875, 0.3013], ["Ge", 0.0, 0.0, 0.2582], ["Ge", 0.25, 0.25, 0.2582], ["Ge", 0.0, 0.5, 0.2582], ["Ge", 0.25, 0.75, 0.2582], ["Ge", 0.5, 0.0, 0.2582], ["Ge", 0.75, 0.25, 0.2582], ["Ge", 0.5, 0.5, 0.2582], ["Ge", 0.75, 0.75, 0.2582], ["Ge", 0.125, 0.375, 0.2152], ["Ge", 0.375, 0.125, 0.2152], ["Ge", 0.125, 0.875, 0.2152], ["Ge", 0.375, 0.625, 0.2152], ["Ge", 0.625, 0.375, 0.2152], ["Ge", 0.875, 0.125, 0.2152], ["Ge", 0.625, 0.875, 0.2152], ["Ge", 0.875, 0.625, 0.2152], ["Ge", 0.0, 0.25, 0.1722], ["Ge", 0.25, 0.0, 0.1722], ["Ge", 0.0, 0.75, 0.1722], ["Ge", 0.25, 0.5, 0.1722], ["Ge", 0.5, 0.25, 0.1722], ["Ge", 0.75, 0.0, 0.1722], ["Ge", 0.5, 0.75, 0.1722], ["Ge", 0.75, 0.5, 0.1722], ["Ge", 0.125, 0.125, 0.1291], ["Ge", 0.375, 0.375, 0.1291], ["Ge", 0.125, 0.625, 0.1291], ["Ge", 0.375, 0.875, 0.1291], ["Ge", 0.625, 0.125, 0.1291], ["Ge", 0.875, 0.375, 0.1291], ["Ge", 0.625, 0.625, 0.1291], ["Ge", 0.875, 0.875, 0.1291], ["Ge", 0.9925, 0.0101, 0.0864], ["Ge", 0.2408, 0.2591, 0.0868], ["Ge", 0.9988, 0.4992, 0.0827], ["Ge", 0.2485, 0.7536, 0.0852], ["Ge", 0.4979, 0.0007, 0.0878], ["Ge", 0.7503, 0.2535, 0.0835], ["Ge", 0.4999, 0.5009, 0.0851], ["Ge", 0.7538, 0.7445, 0.0885], ["Ge", 0.1242, 0.3767, 0.0361], ["Ge", 0.3713, 0.1329, 0.0491], ["Ge", 0.1234, 0.8912, 0.0461], ["Ge", 0.3774, 0.6316, 0.0417], ["Ge", 0.6205, 0.3739, 0.0394], ["Ge", 0.875, 0.1313, 0.038], ["Ge", 0.6268, 0.8698, 0.0498], ["Ge", 0.8706, 0.6286, 0.0406], ["Ge", 0.0249, 0.2244, 0.9908], ["Ge", 0.236, 0.0296, 0.0057], ["Ge", 0.0069, 0.7616, 0.0053], ["Ge", 0.2851, 0.4824, 0.0001], ["Ge", 0.472, 0.256, 0.0004], ["Ge", 0.7477, 0.9836, 0.0057], ["Ge", 0.5234, 0.7458, 0.0013], ["Ge", 0.7207, 0.5267, 0.999], ["Zr", 0.6153, 0.7019, 0.9091], ["O", 0.5984, 0.7728, 0.6256], ["O", 0.0099, 0.3485, 0.8681], ["O", 0.0617, 0.3002, 0.629], ["O", 0.2691, 0.5424, 0.9503], ["Zr", 0.1177, 0.0826, 0.5065], ["O", 0.1812, 0.6976, 0.8079], ["O", 0.5443, 0.5849, 0.784], ["Ta", 0.3353, 0.7851, 0.6906], ["O", 0.9711, 0.2583, 0.9413], ["Ta", 0.951, 0.0065, 0.67], ["O", 0.8882, 0.5338, 0.8627], ["Ta", 0.5364, 0.5208, 0.8417], ["O", 0.9877, 0.6598, 0.7085], ["O", 0.7308, 0.8967, 0.565], ["O", 0.5095, 0.8196, 0.9532], ["O", 0.9291, 0.0173, 0.9084], ["O", 0.409, 0.2174, 0.7063], ["O", 0.3781, 0.4549, 0.7408], ["O", 0.6975, 0.6313, 0.6989], ["Ta", 0.6912, 0.7648, 0.5322], ["O", 0.7702, 0.2938, 0.4785], ["Ta", 0.2142, 0.6822, 0.6133], ["Ta", 0.6211, 0.6889, 0.7456], ["O", 0.5986, 0.3668, 0.8418], ["O", 0.9644, 0.4599, 0.4674], ["O", 0.6256, 0.0319, 0.9767], ["O", 0.6149, 0.1277, 0.4504], ["O", 0.9671, 0.8048, 0.8702], ["O", 0.7956, 0.7096, 0.9085], ["O", 0.7671, 0.4688, 0.9531], ["O", 0.8088, 0.9772, 0.7608], ["O", 0.7712, 0.8734, 0.8373], ["O", 0.0606, 0.3326, 0.785], ["O", 0.3247, 0.024, 0.8071], ["Zr", 0.3675, 0.8561, 0.5131], ["O", 0.2629, 0.8705, 0.8666], ["O", 0.382, 0.6927, 0.644], ["Ta", 0.0786, 0.664, 0.7565], ["O", 0.5159, 0.8093, 0.5482], ["O", 0.4719, 0.0006, 0.8905], ["O", 0.1903, 0.7995, 0.6509], ["O", 0.3763, 0.5286, 0.8279], ["O", 0.3975, 0.9315, 0.6879], ["O", 0.8024, 0.2863, 0.8893], ["O", 0.6239, 0.6263, 0.5579], ["Ta", 0.1238, 0.8047, 0.8451], ["O", 0.6715, 0.6283, 0.85], ["O", 0.6124, 0.0055, 0.636], ["O", 0.4441, 0.6941, 0.724], ["O", 0.2345, 0.9584, 0.5223], ["Zr", 0.4775, 0.0967, 0.666], ["O", 0.1714, 0.352, 0.7], ["O", 0.8248, 0.7231, 0.6129], ["O", 0.7061, 0.9068, 0.9152], ["O", 0.1731, 0.5354, 0.7566], ["O", 0.1105, 0.1455, 0.8604], ["Zr", 0.3448, 0.6053, 0.7736], ["O", 0.8901, 0.4463, 0.552], ["O", 0.1308, 0.6137, 0.4441], ["O", 0.8727, 0.8315, 0.4393], ["O", 0.6753, 0.1625, 0.7895], ["Ta", 0.6491, 0.9508, 0.8628], ["O", 0.8181, 0.3579, 0.8052], ["O", 0.394, 0.7787, 0.7998], ["O", 0.9663, 0.5735, 0.7935], ["O", 0.5215, 0.2538, 0.6322], ["O", 0.5393, 0.8126, 0.8669], ["Zr", 0.0283, 0.25, 0.7314], ["Ta", 0.9041, 0.3568, 0.5047], ["Ta", 0.4818, 0.0062, 0.9463], ["O", 0.1619, 0.1219, 0.4499], ["Ta", 0.1292, 0.6247, 0.9405], ["O", 0.5544, 0.9741, 0.8111], ["O", 0.6603, 0.6088, 0.4365], ["O", 0.2958, 0.3017, 0.4739], ["Ta", 0.728, 0.8994, 0.6227], ["O", 0.0068, 0.7715, 0.9496], ["O", 0.3116, 0.4728, 0.5438], ["Zr", 0.1876, 0.1344, 0.8027], ["O", 0.9365, 0.5375, 0.6372], ["O", 0.3074, 0.265, 0.792], ["O", 0.5136, 0.5647, 0.8968], ["O", 0.3329, 0.9677, 0.9688], ["O", 0.8404, 0.6932, 0.5299], ["O", 0.3309, 0.7192, 0.5716], ["O", 0.6573, 0.1159, 0.8691], ["O", 0.1813, 0.5439, 0.6431], ["O", 0.3269, 0.0964, 0.6313], ["Ta", 0.8765, 0.8584, 0.9201], ["Ta", 0.6465, 0.0144, 0.7615], ["O", 0.1351, 0.1182, 0.978], ["O", 0.9878, 0.9874, 0.4864], ["Zr", 0.8365, 0.6919, 0.8326], ["Ta", 0.4972, 0.6862, 0.5928], ["Ta", 0.9696, 0.9533, 0.7716], ["O", 0.9135, 0.1377, 0.6982], ["O", 0.6713, 0.7997, 0.4783], ["Ta", 0.3999, 0.9015, 0.834], ["O", 0.2183, 0.7495, 0.7319], ["O", 0.01, 0.2397, 0.5104], ["Ta", 0.3082, 0.3067, 0.7367], ["Ta", 0.4423, 0.357, 0.6001], ["O", 0.2886, 0.3203, 0.6134], ["O", 0.4814, 0.3042, 0.5464], ["O", 0.009, 0.1139, 0.7759], ["O", 0.954, 0.3927, 0.703], ["O", 0.0197, 0.9241, 0.7195], ["O", 0.8471, 0.8883, 0.9787], ["O", 0.8729, 0.1445, 0.8383], ["Ta", 0.3924, 0.3921, 0.5077], ["O", 0.6245, 0.641, 0.9772], ["O", 0.09, 0.0604, 0.6467], ["O", 0.4516, 0.9599, 0.4747], ["O", 0.6107, 0.8519, 0.7449], ["O", 0.8294, 0.8571, 0.6737], ["Zr", 0.8481, 0.6722, 0.6718], ["Ta", 0.9649, 0.1698, 0.8835], ["O", 0.1495, 0.6847, 0.889], ["O", 0.3855, 0.3743, 0.9846], ["O", 0.9779, 0.7872, 0.7913], ["Ta", 0.9602, 0.421, 0.8187], ["Zr", 0.9167, 0.6112, 0.5762], ["O", 0.1607, 0.1445, 0.5654], ["Ta", 0.7185, 0.2428, 0.8377], ["O", 0.0788, 0.6772, 0.5802], ["O", 0.3093, 0.7438, 0.4737], ["O", 0.1043, 0.9507, 0.8125], ["O", 0.8565, 0.0144, 0.6228], ["Zr", 0.8883, 0.427, 0.9127], ["O", 0.1361, 0.6684, 0.9978], ["Ta", 0.189, 0.1756, 0.6174], ["O", 0.4631, 0.1712, 0.955], ["O", 0.4844, 0.5154, 0.6074], ["O", 0.4821, 0.491, 0.4751], ["O", 0.0218, 0.5062, 0.9431], ["O", 0.7552, 0.6882, 0.7782], ["Ta", 0.059, 0.4317, 0.6612], ["O", 0.5945, 0.0772, 0.7149], ["O", 0.1855, 0.1675, 0.7387]]}, "definitions": "The barrier for holes is the channel's valence edge less the insulator's, and that for electrons is the insulator's conduction edge less the channel's. By our own rule, the glass's valence edge passes over one filled level for every 20 anions, which in oxides usually puts it 0.2 to 0.7 eV under the highest, and with nitrogen can put it further. Its conduction edge passes over up to as many empty levels that are spread over fewer than ten atoms.", "run_times": ["r²SCAN and HSE06 on the channel's crystal in our DFT code (8 atoms): 44 s on 16 vCPUs (Intel Xeon).", "melt, quench and vibrations of the glass with PET-MAD, 6 runs (97 atoms): 1,960 to 2,048 s each on 4 vCPUs (AMD EPYC).", "r²SCAN relaxation of the glass in our DFT code, 6 runs (97 atoms): 258 to 1,275 s each on 16 vCPUs (AMD EPYC, Intel Xeon).", "levels of the glass in our DFT code, once with HSE06 and twice with dielectric-dependent PBE0, 6 runs (97 atoms): 197 to 772 s each on 16 vCPUs (AMD EPYC, Intel Xeon).", "melt and quench of the insulator on the channel with PET-MAD, 10 runs (228 atoms): 1,030 to 2,503 s each on 16 vCPUs (AMD EPYC).", "r²SCAN relaxation of the stack in our DFT code, 10 runs (228 atoms): 184 to 448 s each on 16 vCPUs (AMD EPYC, Intel Xeon)."]}